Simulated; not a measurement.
{"formula": "KBe2AsH2", "space_group": "Cmcm", "property": "orbital make-up of the electronic states", "method": {"name": "r²SCAN, with Löwdin's projections of the states", "program": "our DFT code", "known_error": "In our tests on 61 crystals, our DFT code and VASP agreed within 0.05 eV on a centre and 1 point on a share nine times in ten, but another choice of orbitals often changes a share by 10 to 60% of itself, and typically moves a centre by 0.1 eV, or by 0.3 for an early metal's d and 0.7 for a metal's p."}, "notes": ["Our DFT code projects the states on free atoms' orbitals, made orthogonal by Löwdin's method, and our own script averages over energy, so counts and shares are approximate.", "A shell's centre is the mean energy of the middle 80% of its filled states, over all its element's atoms, and its marks are the means around their 10% and 90% points. Its count includes its share of the bonds, so a formally empty shell has one too.", "Energies are from the valence-band top, and states are counted down to −12 eV, or −17 for K 3p, As 4s and As 4p. A shell may have gaps between its marks, so its centre is a mean and needn't be a level. Weight in a distant band can pull a mark far out, and the centre too.", "The shares of the highest filled and the lowest empty state are means over any states that are degenerate with them. Those within 0.3 eV can differ, since a flatter band nearby can outweigh that state.", "The remaining notes are on the crystal's structure and ground state.", "The gap in r²SCAN is typically 20 to 30% too narrow, by our tests."], "caution": "Some of these results are doubtful; see the notes after them.", "structure": {"cell": {"a": 6.992, "b": 12.375, "c": 4.384}, "sites": [["K", "4c", 0, 0.1727, 0.25], ["Be", "8e", 0.3323, 0, 0], ["As", "4c", 0, 0.6289, 0.25], ["H", "8g", 0.2052, 0.9565, 0.25]], "relaxed_in": "r²SCAN", "starting_structure": "a calculated one from the Alexandria database"}, "values": {"filled_shells": {"K 3p": {"electrons_per_atom": 6.0, "centre_eV": -14.09, "lower_mark_eV": -14.1, "upper_mark_eV": -14.0}, "As 4s": {"electrons_per_atom": 1.4, "centre_eV": -9.36, "lower_mark_eV": -11.2, "upper_mark_eV": -3.8}, "As 4p": {"electrons_per_atom": 3.9, "centre_eV": -1.51, "lower_mark_eV": -4.0, "upper_mark_eV": -0.5}, "H 1s": {"electrons_per_atom": 1.0, "centre_eV": -4.99, "lower_mark_eV": -6.8, "upper_mark_eV": -1.6}}, "shares_within_0.3_eV_of_the_valence_band_top_percent": {"As 4p": 73, "H 1s": 9, "the rest": 18}, "shares_within_0.3_eV_of_the_conduction_band_bottom_percent": {"As 4s": 13, "H 1s": 12, "As 4p": 2, "the rest": 73}, "shares_of_the_highest_filled_state_percent": {"As 4p": 72, "H 1s": 15, "the rest": 13}, "shares_of_the_lowest_empty_state_percent": {"As 4s": 15, "H 1s": 13, "As 4p": 1, "the rest": 71}}, "ground_state": {"method": "r²SCAN", "program": "our DFT code", "energy_above_hull_meV_per_atom": 0, "magnetic_order": "none"}, "notes_on_the_results": {"notes": ["The highest energy at which K 3p holds most of the states is −14.04 eV, and the next band begins 2.65 eV above that.", "The rest of the states lies in shells that aren't named, such as most elements' outer s, or in no orbital, as between the atoms. At the conduction-band bottom it is so large that the named shells are a poor description. Most metals' empty p shells aren't projected on, so their neighbours' counts and shares take in part of that weight."]}, "run_times": {"this_property": ["Our DFT code, r²SCAN single point with density of states (12 atoms, 96 k-points, 1,053-point k-mesh for the density of states): 7 s on 16 vCPUs (Intel Xeon)."]}}